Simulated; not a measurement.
{"film": "RuSi", "face": "CsCl-type RuSi(110)", "precursor": "Ru3(CO)12", "co_reactants": ["SiH3Cl"], "about": "A calculated cycle of thermal atomic layer deposition (ALD), in growth on one face of the film itself, so it says nothing of nucleation on another material. Its values are calculated, and use a measurement only where they say so. The precursor and the process may never have been tried, and volatility wasn't calculated. * marks an adsorbed species, (g) a gas and (s) a solid. Formulas show which atoms are joined, and no multiple bonds.", "caveat": "In rev-vdW-DF2's tests of this slab with Cl, CO and an adatom, a finer k-mesh than the energies' moved an energy of adsorption by up to 0.03 eV (1.5%), a wider cell (where the site was the same) by 0.02 eV (1.1%), and more held layers by 0.04 eV (2.2%), where the percentages are of those energies' mean size. The film is taken to be this form of the crystal, though it may grow in another, or be amorphous.", "series": ["Thermal ALD on CsCl-type RuSi(110) with SiH3Cl, in which the metal's precursor changes", "Thermal ALD on CsCl-type RuSi(110) from Ru3(CO)12, in which the co-reactant changes", "Thermal ALD from Ru3(CO)12 and SiH3Cl, in which the film or its face changes"], "conditions": "Ru3(CO)12 at 10 Pa for 2 s, then SiH3Cl at 100 Pa for 10 s, each followed by 5 s in vacuum. Single Ru(CO)4 units are in equilibrium with larger molecules, which are taken to land as such units with no barrier.", "method": {"slab": "The slab was cut from the crystal at rev-vdW-DF2's lattice (a = 2.931 Å), and is 6.3 Å thick, with its lowest 50% of atoms held and Ru and Si outermost. In rev-vdW-DF2 it had the lowest surface energy of 8 endings of 5 low-index faces that aren't polar, each in its smallest cell, at chemical potentials midway between those of the film's equilibria with its two neighbouring solids.", "dft": "Plane-wave PAW DFT in our DFT code. Each adsorbed fragment and each step was calculated alone on a slab about 11 to 14 Å wide. Learned potentials proposed poses and paths, and rev-vdW-DF2 gave the structures and the adsorbates' harmonic vibrations. r²SCAN+rVV10, optB88-vdW and RPBE are single points on those. optB88-vdW is close kin to rev-vdW-DF2, so their agreement shows little. RPBE has no dispersion, and can leave a molecule unbound on those structures, which acts as a false barrier to its landing, so its kinetics means little for bulky precursors.", "network": "The steps were listed by rule: the loss of each ligand, the scissions of small fragments, chosen transfers of H and of ligands, and the ways to volatile products. A step outside that list may be faster. A metal complex or silane that any of our cycles doses is taken only in the pose in which it lands, even where a step makes it on the face. Some have a form that is lower by 0.2 to about 2 eV, so such a step can be far too slow. No step here joins C* to C2*, which can matter. ", "rates": "Harmonic transition-state theory, on the adsorbates' own modes less a saddle's lowest, with those under 50 cm⁻¹ raised to that, and ideal gases with their full entropy. There's no tunnelling, and equivalent paths count once. Diffusion and a molecule's landing in its adsorbed state are assumed to have no barrier. An atom joins or leaves a solid, with no barrier, as a bare adatom. On a flat face a lone one usually lies well above the solid, so the last ligand may leave more easily at a real step or island. A metal atom can also do so with one of the face's O, as at a kink, and in a further run with one halogen. Either can give etching, which may or may not be real. Where DFT's layers of a compound film's own elements, or of Al or Zn, gather into islands, atoms also pass straight between those and the solids, which can speed etching as well as growth, though a step's values are a lone adatom's. Other atoms first have to leave theirs.", "simulation": "Our own mean-field rate equations, with 15 sites a nm² and nothing fitted to measurements, ran from the clean face for up to 100 cycles. Residues can go on building up for thousands, so even a growth that isn't marked as still changing may later fall, or stop. By-products never return, one with a metal, Si or B but no C or H leaves no faster than its vapour pressure in that functional allows (where it isn't also a reactant, and the calculated solids and 100 Pa of O2 can make it up; RPBE's is often many powers of ten above the others', and can give false etching), and the face keeps its structure. In a cycle, residues stay on top and block the face, and a solid that their chemical potentials favour is only noted. The precursor was also run by itself, on the steps that all its cycles on this face share, and once more with its metal's carbides, nitrides, oxides and phosphides free to grow and one atomic layer of the film within reach. Any carbon of its own can also become graphite, with no barrier, in a third such run, and in no other. In those three its own O, and its N except on a nitride, are crowded as its other fragments are. No other solid has a surface of its own, so the model can miss the growth of an oxide that ends a real window. The cycles ended sooner only where they repeated exactly, or were very slow to integrate. Any others are marked as still changing if their deposit varied by over 5% plus 0.005 atoms a nm² in the last 30, unless they swing. A swing's mean can depend on the time steps. The metal and each calculated compound of the film's two elements can grow, with no barrier to nucleation or to mixing, though a bare metal atom reaches a compound only through its pure solid, and one atomic layer of the earlier film can react in each cycle, or in the whole of a reactant's run by itself. Many windows rest on that depth. Si or B that nothing takes up stays adsorbed, so its dose limits itself by assumption. Bare foreign adatoms that are under 1e-20 a site name no solid, unless the face also holds islands of them, or bare carbon chains. A gas whose solids weren't calculated is assumed to have another halide's vapour pressure: RuCl3 takes RuI3's. In rev-vdW-DF2 at 300 °C, 37 pairs of one metal's like chlorides, bromides and iodides, of which at least one was under 100 Pa, differed by a mean 0.8 powers of ten (6% of the free energy of vaporisation), and Mo's and Rh's fluorides by up to 4.", "crowding": "A fragment's binding weakens as in DFT's layers of it, or of one with the same two or more atoms other than H, and steeply beyond the densest, which a small cell can make too sharp for a large ligand. Any other, and NH3, is raised by the layer's spreading pressure times its van der Waals footprint, and if it's volatile by at most its binding. Any attraction in DFT's layers is left out, unless single atoms gather into islands. A gas with a calculated vapour pressure counts as volatile above 1e-4 Pa, a sharp switch that can itself start or stop the growth. Only this cycle's own layers lend their curves, so another cycle on this face may crowd the same fragment differently. A molecule that may lie on top of the layer takes almost no room, so one that evaporates slowly can pile up past a layer. A metal complex's saddle is raised as its reactants are, and any other by the mean of its two sides. There are no hydrogen bonds between unlike species, so NH3 and H2O are hindered too much. In 5678 of our rev-vdW-DF2 calculations of a fragment or a saddle in a layer of another, made after this rule was chosen, the mean rise was 0.52 eV, and 0.80 eV by this rule, whose mean error was 0.50 eV (77% of the rises' mean size). 40% of those layers were of O, CO, Cl or F, and 75% on pure metals. A full layer can jam, since a step's products need their whole size in it, which can give a false lack of growth. Growth can be very sensitive to those sizes: making one residue 7% smaller cut one cycle's a hundredfold, and giving fragments that differ only in H their own sizes, in place of one, moved some onsets by over 200 K, in several functionals alike. The model also assumes that H crowds only H, that bare metal atoms crowd only each other, that a co-reactant's own O, N, halogen, Si, B, Al or Zn species crowd only each other (but for O beside a halide or oxide precursor), and that all the rest crowd each other. In DFT's layers those groups do crowd each other. The assumption stands in for a real layer's defects and for reactions on top of it, so the groups' amounts can add up to more than a real face holds. One further run has a single group."}, "checks_against_measurements": ["This model missed our pass mark against published processes (70% of each outcome right, and temperatures within 50 K, better than guessing their median and 75% in order). So did an earlier version, whose cases guided its changes. It ran at its own doses, on flat faces, and is fitted to no case, but wasn't built blind to any. Growth counted, self-limited or not, at any temperature that the paper tried, unless one foreign solid stayed favoured. The figures are rev-vdW-DF2's. Its new cases are too few for a pass. Of 6 processes that grew the metal, it grew it in 3, but all of those are just old cases with one more dose. In 6 that grew an oxide or a nitride, it grew no metal, but nothing else either. For 7 precursors, its temperatures of decomposition were a mean 219 K from the published ones (42% of the absolute temperature; +162 K with its sign), or 120 K (23%; +40 K) if their carbon can become graphite, against 85 K for guessing their median. Many of the published ones are only upper bounds, and one is disputed. On the old cases, which are no test of the changes, it grew the metal in 19 of the 24 that did (RPBE in 4, and rev-vdW-DF2 in 2 if every adsorbate crowds every other), and wrongly in 3 of the 11 that didn't. It was off by 78 K (16%; +58 K) in 18 lowest reported temperatures of growth, against 47 K for guessing, and by 267 K (50%; +255 K) in 8 of decomposition, or 126 K (24%; +37 K) with graphite, against 86 K. Temperatures outside 50 to 650 °C count as those ends, and without graphite 9 of the 15 precursors didn't decompose below 650 °C. Most of the processes that grew the metal burn the ligands of Ru, Rh or Ir, and none confirms the model's growth from a chloride, or of a silicide or an aluminide.", "Against the tabulated enthalpies of 26 whole reactions of 12 precursors (halides, carbonyls and RuO₄), for each molecule of precursor, the mean absolute error was 1.57 eV (47% of the mean size) in rev-vdW-DF2, 1.59 (47%) in r²SCAN+rVV10, 1.94 (57%) in optB88-vdW and 1.76 (52%) in RPBE. Every one was too far uphill in every method, so the methods' spread doesn't show this error. VASP repeated three of them in all but RPBE, and was a further 0.05 to 0.36 eV uphill (2% to 13% of the error). In rev-vdW-DF2, 93 differences between them of over 0.3 eV (5.1 on average) were 15% off, and 95% had the right sign. So rev-vdW-DF2 missed our pass mark (0.5 eV and 15%). For 3 that burn two precursors' ligands, the mean absolute error was 5.53 eV (8.9% of the mean size) in rev-vdW-DF2, 4.46 (7.1%) in r²SCAN+rVV10, 5.67 (9.1%) in optB88-vdW and 4.88 (7.8%) in RPBE. So rev-vdW-DF2 missed our pass mark (the same).", "Against 15 barriers of small molecules on Ru, Rh, Ir and NiAl, derived from measurements (three are those of functionals that match molecular beams, one of them RPBE), the mean absolute error was 0.41 eV (46% of the mean size) in rev-vdW-DF2, 0.50 (55%) in r²SCAN+rVV10, 0.35 (39%) in optB88-vdW and 0.16 (18%) in RPBE. On average rev-vdW-DF2 put the 7 from the gas 0.56 eV (77%) too low, the 5 splittings on the surface 0.29 eV (31%) too low and the 3 recombinations 0.28 eV (22%) too high. In rev-vdW-DF2, 29 differences between them of over 0.2 eV (0.87 on average) were 58% off, and 86% had the right sign. So rev-vdW-DF2 missed our pass mark (0.2 eV and 25%, with differences under 50% off and 85% right in sign). RPBE met it. Trends between faces are barely tested. No measured case had a halogen, a precursor or a large ligand, or was on Mo or a silicide.", "Against 9 binding energies of H, O and small molecules on Ru, Rh and Ir, derived from measurements, the mean absolute error was 0.33 eV (29% of the mean size) in rev-vdW-DF2, 0.49 (43%) in r²SCAN+rVV10, 0.33 (29%) in optB88-vdW and 0.29 (25%) in RPBE. In rev-vdW-DF2, all of them were too strong. RPBE's error is mostly that of NH₃ and two alkanes, which it binds too weakly or not at all. In rev-vdW-DF2, 7 differences between them of over 0.2 eV (0.61 on average) were 25% off, and 100% had the right sign. So rev-vdW-DF2 missed our pass mark (0.2 eV and 25%, with differences under 50% off and 85% right in sign). Trends between faces are barely tested. No measured case had a halogen, a precursor or a large ligand, or was on Mo or a compound."], "this_network": {"fragments": 58, "steps": {"with a saddle": 80, "with no saddle on their lowest proposed path": 2, "with an estimated top": 2, "dropped, since a fragment of theirs falls apart by itself": 1}, "layers": 16}, "how_steps_are_given": "Each functional's list is the reaction energy and the barrier (electronic, in eV), and log10 of the rate constant per second at 200, 300 and 400 °C. All are for the bare face, and count from reactants that lie apart, so crowding changes them. A rate is the constant times each reactant's coverage, and a landing's is for one site at its dose's pressure. The bonds and the prefactor are rev-vdW-DF2's, and the prefactor goes with the electronic barrier at 300 °C. The lists of fastest steps rank only scissions, chosen transfers and desorption, and not additions or most other reverse steps, which may be faster.", "cycle": {"simulation": "rev-vdW-DF2's at 100 °C", "outcome": "unlimited growth, off the film's composition", "its last cycle's balance for each Ru atom, to two figures, without traces but with side reactions, which an endless supply of gas can make huge": "0.33 Ru3(CO)12(g) → Ru(s) + 4 CO(g)", "route": "One closed route along that cycle's net flows, for one unit of Ru. Others run beside it, so its net reaction needn't be the balance. On balance this route takes up no SiH3Cl.", "net": {"reaction": "1/3 Ru3(CO)12(g) → Ru(s) + 4 CO(g)", "electronic energy, and free energy at 200, 300 and 400 °C with each gas at 1 bar, in eV": {"rev-vdW-DF2": [3.2, 0.4, -0.13, -0.66], "r²SCAN+rVV10": [3.44, 0.64, 0.11, -0.41], "optB88-vdW": [3.18, 0.38, -0.15, -0.68], "RPBE": [2.75, -0.05, -0.58, -1.11]}, "agreement": "The functionals disagree on the sign at 300 °C, where they differ by up to 0.69 eV, or 285% of its mean size.", "by_other_methods": {"about": "Enthalpy at 298 K, partly from measurement. The gases and the solid's free atoms are in each method, in Gaussians, with rev-vdW-DF2's vibrations. The atoms condense by their elements' measured enthalpies of sublimation (CRC Handbook, 2000), and a compound forms from its elements in rev-vdW-DF2. It has no spin–orbit coupling, whose lowering of a heavy atom would put deposition further downhill. No rate or simulation uses it. Against the tabulated enthalpies of 12 reductions of gaseous halides and oxides by H₂, the mean absolute error was 0.46 eV (20% of the mean size) in ωB97M-V, 0.55 (23%) in ωB97M(2) and 0.35 (15%) in CCSD(T). So ωB97M-V missed our pass mark (0.5 eV and 15%). On the 26 reactions by which the slabs' methods were checked, the mean absolute error was 0.72 eV (21% of the mean size) in ωB97M-V, 0.85 (25%) in ωB97M(2) and 0.32 (9.4%) in CCSD(T). On the 3 that burn ligands, the mean absolute error was 1.68 eV (2.7% of the mean size) in ωB97M-V, 1.68 (2.7%) in ωB97M(2) and 0.32 (2.1%) in CCSD(T) (on the 1 that gave a value). No scored case had Rh or Ir.", "enthalpy_at_25_°C_eV": {"ωB97M-V": 1.38, "ωB97M(2)": 2.49}}}, "doses": [{"dose": "Ru3(CO)12", "sum": "1/3 Ru3(CO)12(g) → Ru(s) + 4 CO(g)", "steps": [{"step": "Ru3(CO)12(g) → 3 Ru(CO)4*", "times": "1/3", "rev-vdW-DF2": [-6.36, 0.0, 3.5, 3.4, 1.7], "r²SCAN+rVV10": [-6.92, 0.0, 3.5, 3.5, 3.3], "optB88-vdW": [-6.05, 0.0, 3.5, 3.4, 1.8], "RPBE": [-3.38, 0.0, -3.2, -6.9, -9.4]}, {"step": "Ru(CO)4* → Ru(CO)3* + CO*, with no saddle by assumption", "note": "Many starts of Ru(CO)4* fell apart as they relaxed on the learned potential PET-MAD, so the simulation lets it split and rejoin with no saddle, beside any path that has one. DFT didn't test that.", "reaction_energy_eV": {"rev-vdW-DF2": -0.4, "r²SCAN+rVV10": -0.4, "optB88-vdW": -0.38, "RPBE": -0.4}}, {"step": "Ru(CO)3* → Ru(CO)2* + CO*", "rev-vdW-DF2": [-0.2, 0.63, 5.8, 7.0, 7.9], "r²SCAN+rVV10": [-0.27, 0.64, 5.7, 6.9, 7.8], "optB88-vdW": [-0.19, 0.58, 6.4, 7.5, 8.3], "RPBE": [-0.26, 0.46, 7.6, 8.5, 9.2], "bonds_at_the_saddle": "Ru–C 2.52 Å", "log10_prefactor": 12.6}, {"step": "Ru(CO)2* → Ru(CO)* + CO*", "rev-vdW-DF2": [0.44, 0.69, 5.6, 6.9, 7.8], "r²SCAN+rVV10": [0.44, 0.71, 5.4, 6.7, 7.6], "optB88-vdW": [0.41, 0.7, 5.5, 6.8, 7.7], "RPBE": [0.29, 0.77, 4.8, 6.2, 7.2], "bonds_at_the_saddle": "Ru–C 2.29 Å", "log10_prefactor": 13.0}, {"step": "Ru(CO)* → Ru* + CO*", "rev-vdW-DF2": [0.25, 0.47, 7.4, 8.2, 8.8], "r²SCAN+rVV10": [0.13, 0.52, 6.9, 7.8, 8.5], "optB88-vdW": [0.26, 0.52, 6.9, 7.8, 8.5], "RPBE": [0.28, 0.7, 5.0, 6.3, 7.1], "bonds_at_the_saddle": "Ru–C 2.37 Å", "log10_prefactor": 12.4}, {"step": "CO* → CO(g)", "times": "4", "rev-vdW-DF2": [1.77, 1.77, -2.3, 0.8, 3.0], "r²SCAN+rVV10": [1.87, 1.87, -3.4, -0.1, 2.2], "optB88-vdW": [1.72, 1.72, -1.7, 1.3, 3.4], "RPBE": [1.4, 1.4, 1.7, 4.1, 5.7], "log10_prefactor": 16.4}, {"step": "Ru* → Ru(s)", "reaction_energy_eV": {"rev-vdW-DF2": -1.86, "r²SCAN+rVV10": -1.65, "optB88-vdW": -1.77, "RPBE": -1.63}}]}]}, "competing_reactions": {"fastest_steps_of_each_reactant_and_ligand": {"Ru(CO)4*": [{"step": "Ru(CO)4* → Ru(CO)3* + CO*, with no saddle by assumption", "values": "as above"}, {"step": "Ru(CO)4* → Ru(CO)3* + CO*", "note": "Its lowest proposed path had no saddle. Any further barrier is the height of a pose on that path over the lowest one.", "rev-vdW-DF2": [-0.4, 0.32, 9.9, 10.6, 11.0], "r²SCAN+rVV10": [-0.4, 0.38, 9.2, 10.0, 10.6], "optB88-vdW": [-0.38, 0.3, 10.1, 10.7, 11.2], "RPBE": [-0.4, 0.29, 10.2, 10.8, 11.2], "log10_prefactor": 13.4}, {"step": "Ru(CO)4* → Ru(CO)4(g)", "rev-vdW-DF2": [3.34, 3.34, -16.8, -10.8, -6.5], "r²SCAN+rVV10": [3.69, 3.69, -20.6, -13.9, -9.2], "optB88-vdW": [3.24, 3.24, -15.7, -9.9, -5.8], "RPBE": [1.85, 1.85, -0.9, 2.4, 4.6], "log10_prefactor": 18.6}], "SiH3Cl*": [{"step": "SiH3Cl* → SiH2Cl* + H*, with no saddle by assumption", "note": "Many starts of SiH3Cl* fell apart as they relaxed on the learned potential PET-MAD, so the simulation lets it split and rejoin with no saddle, beside any path that has one. DFT didn't test that.", "reaction_energy_eV": {"rev-vdW-DF2": -0.01, "r²SCAN+rVV10": 0.03, "optB88-vdW": -0.04, "RPBE": 0.01}}, {"step": "SiH3Cl* → SiH2Cl* + H*", "rev-vdW-DF2": [-0.01, 0.33, 10.4, 10.9, 11.3], "r²SCAN+rVV10": [0.03, 0.42, 9.4, 10.1, 10.7], "optB88-vdW": [-0.04, 0.33, 10.4, 10.9, 11.3], "RPBE": [0.01, 0.38, 9.9, 10.5, 11.0], "bonds_at_the_saddle": "Si–H 3.26 Å", "log10_prefactor": 13.9}, {"step": "SiH3Cl* → SiH3* + Cl*", "rev-vdW-DF2": [0.34, 0.8, 4.7, 6.1, 7.1], "r²SCAN+rVV10": [0.43, 0.87, 3.9, 5.5, 6.6], "optB88-vdW": [0.29, 0.83, 4.3, 5.8, 6.9], "RPBE": [0.48, 1.01, 2.4, 4.2, 5.5], "bonds_at_the_saddle": "Si–Cl 2.86 Å", "log10_prefactor": 13.1}, {"step": "SiH3Cl* → SiH3Cl(g)", "rev-vdW-DF2": [1.68, 1.68, -1.1, 1.9, 4.0], "r²SCAN+rVV10": [1.9, 1.9, -3.4, 0.0, 2.4], "optB88-vdW": [1.5, 1.5, 0.9, 3.6, 5.4], "RPBE": [0.93, 0.93, 6.9, 8.5, 9.7], "log10_prefactor": 16.7}], "CO*": [{"step": "CO* → CO(g)", "values": "as above"}, {"step": "CO* → C* + O*", "rev-vdW-DF2": [0.97, 2.82, -17.4, -12.3, -8.6], "r²SCAN+rVV10": [0.8, 2.87, -17.9, -12.6, -9.0], "optB88-vdW": [0.95, 2.78, -16.9, -11.9, -8.3], "RPBE": [1.68, 3.33, -22.9, -16.8, -12.5], "bonds_at_the_saddle": "C–O 1.84 Å", "log10_prefactor": 12.5}]}, "the_precursor_alone": {"about": "One dose and purge of the precursor on the clean face at 400 °C, in rev-vdW-DF2's simulation.", "gases_given_off_less_taken_up_per_nm2": {"CO(g)": 560000, "Ru(CO)4(g)": -140000, "Ru3(CO)12(g)": -1600}, "left_on_each_nm2": {}, "one_of_its_routes": "Ru(CO)4(g) → Ru(s) + 4 CO(g)", "steps": [{"step": "Ru(CO)4(g) → Ru(CO)4*", "rev-vdW-DF2": [-3.34, 0.0, 0.7, 2.8, 3.7], "r²SCAN+rVV10": [-3.69, 0.0, -1.1, 1.3, 2.9], "optB88-vdW": [-3.24, 0.0, 0.6, 2.7, 3.7], "RPBE": [-1.85, 0.0, 3.7, 3.7, 3.7]}, {"step": "Ru(CO)4* → Ru(CO)3* + CO*, with no saddle by assumption", "values": "as above"}, {"step": "Ru(CO)3* → Ru(CO)2* + CO*", "values": "as above"}, {"step": "Ru(CO)2* → Ru(CO)* + CO*", "values": "as above"}, {"step": "Ru(CO)* → Ru* + CO*", "values": "as above"}, {"step": "CO* → CO(g)", "times": "4", "values": "as above"}, {"step": "Ru* → Ru(s)", "values": "as above"}]}, "by_thermodynamics": {"about": "Each reactant's most favourable overall reaction by itself or with the film, whatever its rate, among the calculated solids and this network's gases, by rev-vdW-DF2's free energy at 300 °C.", "Ru3(CO)12": {"reaction": "6 RuSi(s) + Ru3(CO)12(g) → 6 SiO2(s) + 9 Ru(s) + 12 C(s)", "electronic energy, and free energy at 200, 300 and 400 °C with each gas at 1 bar, in eV": {"rev-vdW-DF2": [-27.59, -24.07, -23.39, -22.7], "r²SCAN+rVV10": [-29.82, -26.29, -25.62, -24.93], "optB88-vdW": [-29.48, -25.96, -25.29, -24.59], "RPBE": [-20.37, -16.85, -16.18, -15.48]}, "agreement": "The functionals agree on the sign at 300 °C, where they differ by up to 9.44 eV, or 42% of its mean size."}, "SiH3Cl": {"reaction": "3/2 RuSi(s) + SiH3Cl(g) → 3/4 Ru2Si3(s) + 1/4 SiCl4(g) + 3/2 H2(g)", "electronic energy, and free energy at 200, 300 and 400 °C with each gas at 1 bar, in eV": {"rev-vdW-DF2": [-0.65, -0.96, -1.01, -1.07], "r²SCAN+rVV10": [-0.55, -0.85, -0.91, -0.97], "optB88-vdW": [-0.64, -0.95, -1.0, -1.06], "RPBE": [-0.43, -0.73, -0.79, -0.85]}, "agreement": "The functionals agree on the sign at 300 °C, where they differ by up to 0.22 eV, or 24% of its mean size."}}, "decomposition_in_the_gas": {"method": "Single points in Gaussian bases in our DFT code, on PBE0-D3(BJ) structures, for the single steps that a search with the learned potential OrbMol-v2 found likeliest. Saddles have transition-state theory's rates, and bonds that break without one a ceiling, from rejoining at every collision. The rates are for 10 Pa of the vapour in 100 Pa of N2, and are forward ones alone, so less is lost where the products rejoin. Surfaces, chains and routes of several steps aren't counted, and can be far faster. Against 5 measured rates of silanes' and aluminium alkyls' eliminations at high pressure, the rates were off by a mean factor of 18.1 in ωB97M-V, 19.8 in PBE0-D3(BJ) and 86.0 in r²SCAN-D4. As free-energy barriers, in ωB97M-V, 8 differences between them of over 0.2 eV (0.68 on average) were 29% off, and 100% had the right sign. So ωB97M-V missed our pass mark (tenfold, with differences under 50% off and 85% right in sign). No transition metal's rate was checked, nor the slowing at low pressure. These rates aren't in the simulation.", "Ru3(CO)12": {"fastest_at_400_°C": "Ru(CO)4 → Ru(CO)3 + CO", "log10 of a ceiling on the calculated channels' forward rate per second at 200, 300 and 400 °C": {"ωB97M-V": [-1.8, 1.8, 3.9], "PBE0-D3(BJ)": [0.5, 3.7, 4.4], "r²SCAN-D4": [1.1, 4.1, 5.3], "ωB97M(2)": [-1.0, 2.4, 4.8]}, "notes_on_the_results": {"doubts": ["The splitting of Ru3(CO)12 isn't counted as decomposition. In ωB97M-V, under 0.1% of the formula units in 10 Pa are single Ru(CO)4 at 100 °C, and 94.7% at 400 °C. The total lacks their reactions with each other, and the oligomers' own channels, but for a neutral ligand's loss."]}}, "SiH3Cl": {"fastest_at_400_°C": "SiH3Cl → SiHCl + H2", "log10 of the calculated channels' forward rate per second at 200, 300 and 400 °C": {"ωB97M-V": [-16.1, -11.2, -7.7], "PBE0-D3(BJ)": [-14.9, -10.2, -6.9], "r²SCAN-D4": [-14.4, -9.8, -6.6], "ωB97M(2)": [-17.2, -12.1, -8.5], "CCSD(T)": [-16.5, -11.5, -8.0]}}}}, "simulated_growth": {"about": "Simulated every 25 °C. Growth is the metal's atoms a nm² in the last cycle, and counts from 0.15. It's unlimited, as in chemical vapour deposition, if it's over 30 or if a dose of the precursor by itself still deposits over a quarter as much after 200 to 1,900 s of it, on the shared steps, which lack any traps or routes that this cycle's add. That deposit may then still be changing, by tenfold or more. What one reactant deposits otherwise is named at about that share, and etching is a net loss of the metal. Such rates assume an endless supply of gas. Self-limited growth needn't be saturated, since the cycle may clear the residues that stop a reactant by itself. A window is where growth is self-limited, the metal's share of the deposit is within 9 at.% of the film's, the precursor doesn't go on depositing with its residues, and no foreign solid is named. One is named only if it's favoured at the end of every dose (in unlimited growth, of the precursor's), among the elements and the incomplete set of compounds, nearly all binary, that were calculated. The face also has to hold over one atom a nm² of each of its foreign elements, even if only in whole ligands, so a solid may be favoured within a window too. Of several, the one that gains most for each of its atoms is named, though another may be more stable. All four functionals put every checked deposition from a halide, a carbonyl or RuO4 too far uphill, by about half of its enthalpy's mean size, so a lack of growth, or etching, may be false even where they agree.", "doubt": "Any metal from the precursor by itself grows at this compound face's rates, though it would soon cover the face, so such growth may be false. The precursor's carbon has no sink in the model's main runs, so any that stays shuts the face, and limits the growth by assumption. A lack of deposition by the precursor alone, or a window's upper end, is therefore no sign that it's stable. In the other limit, if its carbon can also become graphite with no barrier, which may be too easy, the precursor alone first goes on depositing at 100 °C in rev-vdW-DF2. Only bare C atoms and chains become graphite, so any other fragments can jam the face, and delay that by over 100 K. Near or below the simulated amounts of SiCl*, DFT's layers rebuild the face or react, so their saturation is unsure, and a real face may go on reacting.", "rev-vdW-DF2": {"outcomes": {"50 to 75 °C": "no growth of RuSi", "100 °C": "unlimited growth, off the film's composition", "125 to 275 °C": "unlimited growth, off the film's composition, with solid C favoured", "300 to 325 °C": "unlimited growth, off the film's composition", "350 to 550 °C": "unlimited growth, off the film's composition, with solid C favoured", "575 to 650 °C": "unlimited growth, off the film's composition"}, "°C": [100, 150, 200, 250, 300, 350, 400], "Ru in a cycle": [0.72, 20, 460, 6400, 57000, 190000, 140000], "Si in a cycle": [0, 0, 0, 0, 8.2, 44, 210000], "Ru from the precursor alone, with no sink for its carbon": [0.4, 19, 460, 6400, 57000, 190000, 140000], "Ru from the precursor alone, if its residues can form solids, and its carbon graphite, with no barrier": [0.4, 19, 460, 6400, 57000, 190000, 140000], "C left in broken ligands by its first dose": [0, 0, 0, 0, 0, 0, 0], "at_75_°C_where_the_cycles_give_no_growth": {"left_on_each_nm2": {"SiCl*": 10, "Ru(CO)2*": 1.9, "Ru(CO)3*": 1.4, "CO*": 0.078}, "most_limiting_step": "CO* → CO(g), in the dose and purge of Ru3(CO)12. Its barrier on the bare face is 1.77 eV. Made ten times faster both ways, it raises the growth a few cycles later from 0.048 to 0.2, the most of 4 tried that pile up no residue. Over the last 20 of 200 more cycles the mean growth is 0.2 with that haste, and 0.048 without."}}, "r²SCAN+rVV10": {"outcomes": {"50 to 100 °C": "no growth of RuSi", "125 to 300 °C": "unlimited growth, off the film's composition, with solid C favoured", "325 °C": "unlimited growth, off the film's composition", "350 °C": "unlimited growth, off the film's composition, with solid SiC favoured", "375 to 600 °C": "unlimited growth, off the film's composition, with solid C favoured", "625 to 650 °C": "unlimited growth, off the film's composition"}, "°C": [100, 150, 200, 250, 300, 350, 400], "Ru in a cycle": [0.11, 5.8, 110, 1700, 17000, 110000, 220000], "Si in a cycle": [0, 0, 0, 0, 0, 0, 8.8], "Ru from the precursor alone, with no sink for its carbon": [0.064, 4.5, 110, 1700, 17000, 110000, 220000], "Ru from the precursor alone, if its residues can form solids, and its carbon graphite, with no barrier": [0.064, 4.5, 110, 1700, 17000, 110000, 220000], "C left in broken ligands by its first dose": [0, 0, 0, 0, 0, 0, 0], "at_100_°C_where_the_cycles_give_no_growth": {"left_on_each_nm2": {"SiCl*": 10, "Ru(CO)2*": 3.1, "Ru(CO)3*": 0.32, "CO*": 0.21}, "most_limiting_step": "CO* → CO(g), in the dose and purge of Ru3(CO)12. Its barrier on the bare face is 1.87 eV. Made ten times faster both ways, it raises the growth a few cycles later from 0.11 to 0.4, the most of 4 tried that pile up no residue. Over the last 20 of 200 more cycles the mean growth is 0.4 with that haste, and 0.11 without."}}, "optB88-vdW": {"outcomes": {"50 to 75 °C": "no growth of RuSi", "100 to 250 °C": "unlimited growth, off the film's composition, with solid C favoured", "275 to 325 °C": "unlimited growth, off the film's composition", "350 to 525 °C": "unlimited growth, off the film's composition, with solid C favoured", "550 to 650 °C": "unlimited growth, off the film's composition"}, "°C": [100, 150, 200, 250, 300, 350, 400], "Ru in a cycle": [1.1, 29, 650, 8700, 74000, 200000, 140000], "Si in a cycle": [0, 0, 0, 0.061, 18, 290000, 210000], "Ru from the precursor alone, with no sink for its carbon": [0.65, 29, 650, 8700, 74000, 200000, 140000], "Ru from the precursor alone, if its residues can form solids, and its carbon graphite, with no barrier": [0.65, 29, 650, 8700, 74000, 200000, 140000], "C left in broken ligands by its first dose": [0, 0, 0, 0, 0, 0, 0], "at_75_°C_where_the_cycles_give_no_growth": {"left_on_each_nm2": {"SiCl*": 9.8, "Ru(CO)2*": 2.5, "Ru(CO)3*": 0.82, "CO*": 0.12}, "most_limiting_step": "CO* → CO(g), in the dose and purge of Ru3(CO)12. Its barrier on the bare face is 1.72 eV. Made ten times faster both ways, it raises the growth a few cycles later from 0.081 to 0.35, the most of 4 tried that pile up no residue. Over the last 20 of 200 more cycles the mean growth is 0.35 with that haste, and 0.081 without."}}, "RPBE": {"outcomes": {"50 °C": "no growth of RuSi", "75 to 650 °C": "unlimited growth, off the film's composition"}, "°C": [100, 150, 200, 250, 300, 350, 400], "Ru in a cycle": [12, 330, 5500, 53000, 150000, 140000, 140000], "Si in a cycle": [0, 4.3, 12, 1000, 18000, 210000, 210000], "Ru from the precursor alone, with no sink for its carbon": [10, 330, 5500, 53000, 150000, 140000, 140000], "Ru from the precursor alone, if its residues can form solids, and its carbon graphite, with no barrier": [10, 330, 5500, 53000, 150000, 140000, 140000], "C left in broken ligands by its first dose": [0, 0, 0, 0, 0, 0, 0], "at_50_°C_where_the_cycles_give_no_growth": {"left_on_each_nm2": {"SiCl*": 7.2, "Ru(CO)2*": 3.5, "CO*": 0.069}, "most_limiting_step": "Ru(CO)* → Ru* + CO*, in the dose and purge of Ru3(CO)12. Its barrier on the bare face is 0.70 eV. Made ten times faster both ways, it raises the growth a few cycles later from 0.13 to 0.37, the most of 5 tried that pile up no residue. Over the last 20 of 200 more cycles the mean growth is 0.37 with that haste, and 0.13 without. It makes a bare adatom, which real growth may not need."}}, "rev-vdW-DF2, if every adsorbate crowds every other": {"50 to 75 °C": "no growth of RuSi", "100 to 175 °C": "unlimited growth, off the film's composition", "200 to 650 °C": "no growth of RuSi"}, "rev-vdW-DF2, if a metal atom can join or leave the film with one halogen, as at a kink": {"50 to 75 °C": "no growth of RuSi", "100 °C": "unlimited growth, off the film's composition", "125 to 275 °C": "unlimited growth, off the film's composition, with solid C favoured", "300 to 325 °C": "unlimited growth, off the film's composition", "350 to 550 °C": "unlimited growth, off the film's composition, with solid C favoured", "575 to 650 °C": "unlimited growth, off the film's composition"}}, "one_simulated_cycle": {"about": "Cycle 100 of rev-vdW-DF2's simulation at 100 °C, on each nm². Only the largest amounts are given.", "doses": [{"dose": "Ru3(CO)12", "gases_given_off_less_taken_up": {"CO(g)": 2.8, "Ru3(CO)12(g)": -0.24}, "left_after_its_purge": {"SiCl*": 10, "Ru(CO)2*": 2.2, "Ru(CO)3*": 0.98, "CO*": 0.39}, "change_in_solids": {"Ru(s)": 0.3}}, {"dose": "SiH3Cl", "gases_given_off_less_taken_up": {"CO(g)": 0.049}, "left_after_its_purge": {"SiCl*": 10, "Ru(CO)2*": 1.7, "CO*": 1.1, "Ru(CO)3*": 1.1}, "change_in_solids": {"Ru(s)": 0.41}}]}, "simulated_window_up_to_400_°C": {"rev-vdW-DF2": "none", "r²SCAN+rVV10": "none", "optB88-vdW": "none", "RPBE": "none", "agreement": "No functional has one.", "rev-vdW-DF2, if every adsorbate crowds every other": "none", "rev-vdW-DF2, if a metal atom can join or leave the film with one halogen, as at a kink": "none"}}